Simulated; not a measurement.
{"formula": "AuSn3As", "space_group": "C2/m", "property": "orbital make-up of the electronic states", "method": {"name": "r²SCAN+rVV10, with Löwdin's projections of the states", "program": "our DFT code", "known_error": "In our tests on 61 crystals, our DFT code and VASP agreed within 0.05 eV on a centre and 1 point on a share nine times in ten, but another choice of orbitals often changes a share by 10 to 60% of itself, and typically moves a centre by 0.1 eV, or by 0.3 for an early metal's d and 0.7 for a metal's p."}, "notes": ["Our DFT code projects the states on free atoms' orbitals, made orthogonal by Löwdin's method, and our own script averages over energy, so counts and shares are approximate.", "A shell's centre is the mean energy of the middle 80% of its filled states, over all its element's atoms, and its marks are the means around their 10% and 90% points. Its count includes its share of the bonds, so a formally empty shell has one too.", "Energies are from the Fermi level, and states are counted down to −12 eV, or −17 for Sn 5s, Sn 5p, As 4s and As 4p. A shell may have gaps between its marks, so its centre is a mean and needn't be a level. Weight in a distant band can pull a mark far out, and the centre too.", "Densities of states are of both spins, and are converged to about 5%, except beside narrow peaks and in dips. Those at the Fermi level are averaged over about 0.1 eV, so beside a steep edge they take in its tail.", "The rest of the states lies in shells that aren't named, such as most elements' outer s, or in no orbital, as between the atoms. Most metals' empty p shells aren't projected on, so their neighbours' counts and shares take in part of that weight.", "These states are calculated without spin–orbit coupling, which would split Au 5d and Sn 5p."], "values": {"filled_shells": {"Au 5d": {"electrons_per_atom": 9.5, "centre_eV": -5.54, "lower_mark_eV": -6.9, "upper_mark_eV": -4.4}, "Sn 5s": {"electrons_per_atom": 1.6, "centre_eV": -7.15, "lower_mark_eV": -10.3, "upper_mark_eV": -2.3}, "Sn 5p": {"electrons_per_atom": 2.4, "centre_eV": -3.35, "lower_mark_eV": null, "upper_mark_eV": -0.7}, "As 4s": {"electrons_per_atom": 1.7, "centre_eV": -11.0, "lower_mark_eV": -12.3, "upper_mark_eV": -5.1}, "As 4p": {"electrons_per_atom": 3.5, "centre_eV": -3.24, "lower_mark_eV": -7.0, "upper_mark_eV": -1.3}}, "states_at_the_fermi_level_per_eV_per_atom": 0.37, "mean_states_per_eV_per_atom_in_ranges_from_the_fermi_level": {"−1.5 to 0 eV": 0.37, "−0.3 to 0 eV": 0.33, "0 to 0.3 eV": 0.35, "0 to 1.5 eV": 0.36}, "shares_at_the_fermi_level_percent": {"Sn 5p": 64, "Sn 5s": 13, "As 4p": 9, "Au 5d": 5, "As 4s": 3, "the rest": 5}, "states_at_the_fermi_level_per_eV_per_atom_of_its_element": {"Au 5d": 0.098, "Sn 5s": 0.084, "Sn 5p": 0.4, "As 4s": 0.056, "As 4p": 0.16}}, "structure": {"cell": {"a": 17.735, "b": 4.035, "c": 8.647, "beta": 116.48}, "sites": [["Au", "4i", 0.135, 0, 0.3323], ["Sn", "4i", 0.0205, 0, 0.6801], ["Sn", "4i", 0.3034, 0, 0.4195], ["Sn", "4i", 0.4088, 0, 0.9005], ["As", "4i", 0.3702, 0, 0.1772]], "relaxed_in": "r²SCAN+rVV10", "starting_structure": "a calculated one from the Alexandria database"}, "ground_state": {"method": "r²SCAN+rVV10", "program": "our DFT code", "energy_above_hull_meV_per_atom": 66, "magnetic_order": "none"}, "notes_on_the_results": {"notes": ["Part of Sn 5p lies far down, among the s bands, which pull its lower mark down to −8.5 eV, so that isn't given as a value.", "Within 1.5 eV of the Fermi level the density of states, per eV and atom and averaged over about 0.1 eV, is highest (0.52) at −1.40 eV. Within 1.5 eV of the Fermi level it is lowest (0.29) at −0.45 eV."]}, "run_times": {"this_property": ["Our DFT code, r²SCAN+rVV10 single point with density of states (10 atoms, 405 k-points, 2,601-point k-mesh for the density of states): 1.8 min on 16 vCPUs (AMD EPYC)."]}}